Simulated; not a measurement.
{"formula": "Cs3Ag2MnCl8", "space_group": "P-3m1", "property": "magnetic ground state among collinear orders", "method": {"name": "r²SCAN+U+rVV10 (U = 1.7 eV on Mn)", "program": "dft", "known_error": "On oxides and halides with a U in our tests, it told rightly whether a magnet has a net moment or is an antiferromagnet in 158 of 184, missed measured ordered moments by 0.3 μB on average, and gave an order to 10 of 11 that really have none. Its competing phases and elements may have used any of our builds. Put on one zero, their energies agreed within 0.13 meV per atom in nine of ten, but about one magnetic run in fifty ended in another state."}, "notes": ["The moments are spins alone, and a site's is that within a sphere whose radius is about 0.4 of its atom's shortest bond.", "A label such as Cl2 counts that element's sites, in the structure's order.", "The polarisation is averaged over about 0.1 eV."], "caution": "Some of these results are doubtful; see the notes after them.", "values": {"magnetic_order": "ferromagnetic", "kind_of_order_is_decided_in_this_method": false, "net_moment_μB_per_formula_unit": 4.0, "magnetisation_T": 0.11, "site_moments_μB": {"Ag": -0.11, "Mn": 4.18, "Cl2": -0.03}, "spin_polarisation_at_fermi_level_percent": 100, "whole_band_gap_of_the_insulating_spin_eV": 4.06, "list_of_orders": [{"order": "parallel spins", "energy_meV_per_magnetic_atom": 0}, {"order": "spins opposed in none of the Mn–Mn pairs at 7.09 Å and all at 9.80 Å", "energy_meV_per_magnetic_atom": 0.1}, {"order": "spins opposed in 1/3 of the Mn–Mn pairs at 7.09 Å and none at 9.80 Å", "energy_meV_per_magnetic_atom": 40}, {"order": "spins opposed in 2/3 of the Mn–Mn pairs at 7.09 Å and all at 9.80 Å", "energy_meV_per_magnetic_atom": 83}]}, "structure": {"cell": {"a": 7.089, "c": 9.803}, "sites": [["Cs", "1a", 0, 0, 0], ["Cs", "2d", "1/3", "2/3", 0.3708], ["Ag", "2d", "1/3", "2/3", 0.7977], ["Mn", "1b", 0, 0, 0.5], ["Cl", "2d", "1/3", "2/3", 0.0404], ["Cl", "6i", 0.1588, 0.8412, 0.6519]], "relaxed_in": "r²SCAN+U+rVV10 (U = 1.7 eV on Mn)", "starting_structure": "a calculated one from the Alexandria database"}, "ground_state": {"method": "r²SCAN+U+rVV10", "program": "dft", "energy_above_hull_meV_per_atom": 85}, "notes_on_the_results": {"notes": ["By their coarse meshes of k-points, the list's energies can be several meV off.", "The magnetic order is undecided, since the lowest states are too close to rank with confidence. One of them has opposed spins and no net moment, and the values are for another.", "This is the lowest state found from nine collinear starts. The list's distances and energies, per Mn, are from rougher runs with fewer k-points, on the structure relaxed from parallel spins. With the full k-points, and relaxed only where that promised a gain, the best other state lies 0.2 meV per Mn higher. The list leaves out further states, from +83 up.", "The Mn ions lie on a symmetry axis and, by a rough count from the net moment, may have their d level partly filled. Uniform strains that split it led to no clearly lower state, but no run started from a Jahn–Teller distortion that alternates from ion to ion. So r²SCAN+U+rVV10 could have missed a gap that needs such a distortion, or an order of the orbitals or charges.", "The electrons with a U may settle in several states, and this is the lowest that a search found in this cell.", "The ground state's Fermi level lies about 0.2 eV below a gap of about 3.3 eV, with 1 hole between them for every 14 atoms. It is a half-metal, with its gap in the minority spin.", "The crystal comes out as a metal with its U, which suits insulators: a U favours moments, and an order of charges or orbitals that would open a gap can be missed."]}}